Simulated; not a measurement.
{"formula": "Ba3MoO6", "space_group": "P2_1/c", "property": "Seebeck coefficient against doping and temperature", "of": {"carriers": "electrons"}, "method": {"name": "Boltzmann equation at a constant relaxation time, on HSE06's bands with spin–orbit coupling, as our own script fitted them to its levels and r²SCAN's", "program": "The DFT code and BoltzTraP2 26.3.1", "known_error": "In our only tests with gaps over 1 eV in r²SCAN, on three oxides and TiCoSb, whose gaps reach 2.2 eV, it fell short of all 14 measured coefficients, typically by a third. Our checks add no k-points between the lines that a note describes, so a value can occasionally be off by several times what they show, above all where many bands cross near an edge, as in a supercell."}, "notes": ["Each mass is that of one parabolic band with as many electrons and the same conductivity or Seebeck coefficient.", "The values without an axis are for grains of all orientations side by side. In so low a symmetry the axes are the conductivity's principal ones, which are found anew at each doping and temperature.", "While one sign of carrier conducts, the coefficient depends on how the relaxation time changes with energy, and not on its length. The second set of values has scattering in proportion to the density of states, which in doped crystals missed measurements by more, nearly always falling short, and sometimes had the wrong sign.", "The highest power factor is sought among the dopings of 10¹⁷ to 10²¹ per cm³ that give the coefficient the carriers' own sign, and leave the Fermi level within 0.5 eV of the gap.", "Doping only moves the Fermi level in the static crystal's bands, which is crude at 10²¹ per cm³. Phonon drag and polarons are left out, and whether the crystal can be so doped or so heated isn't calculated.", "The remaining notes are on the crystal's structure and ground state.", "The gap in r²SCAN is typically 20 to 30% too narrow, by our tests."], "values": {"net_doping_per_cm3": [1e+18, 1e+19, 1e+20, 1e+21], "seebeck_coefficient_microvolt_per_K": {"300 K": [-529, -336, -176, -60], "600 K": [-657, -460, -270, -107], "900 K": [-715, -517, -321, -139]}, "seebeck_coefficient_with_scattering_by_density_of_states_microvolt_per_K": {"300 K": [-430, -237, -85, -23], "600 K": [-554, -358, -176, -47], "900 K": [-626, -428, -236, -73]}, "seebeck_coefficient_by_axis_microvolt_per_K": {"best conducting": {"300 K": [-522, -329, -170, -59], "600 K": [-652, -454, -265, -105], "900 K": [-711, -513, -318, -137]}, "second": {"300 K": [-521, -328, -168, -59], "600 K": [-650, -452, -264, -105], "900 K": [-710, -512, -317, -138]}, "third": {"300 K": [-558, -364, -198, -63], "600 K": [-677, -479, -285, -111], "900 K": [-726, -528, -331, -142]}}, "conductivity_over_relaxation_time_1e18_per_ohm_m_s": {"300 K": [0.031, 0.3, 2.9, 25], "600 K": [0.027, 0.27, 2.6, 22], "900 K": [0.022, 0.22, 2.2, 18]}, "conductivity_over_relaxation_time_by_axis_1e18_per_ohm_m_s": {"best conducting": {"300 K": [0.037, 0.37, 3.4, 28], "600 K": [0.031, 0.31, 3.0, 24], "900 K": [0.025, 0.25, 2.5, 20]}, "second": {"300 K": [0.035, 0.35, 3.2, 26], "600 K": [0.029, 0.29, 2.8, 23], "900 K": [0.023, 0.23, 2.3, 19]}, "third": {"300 K": [0.019, 0.2, 2.1, 22], "600 K": [0.021, 0.21, 2.1, 19], "900 K": [0.019, 0.19, 1.8, 16]}}, "fermi_level_above_the_conduction_band_bottom_eV": {"300 K": [-0.08, -0.02, 0.06, 0.2], "600 K": [-0.24, -0.12, 0.0, 0.18], "900 K": [-0.44, -0.26, -0.07, 0.15]}, "conductivity_mass_in_electron_masses": {"300 K": [0.92, 0.93, 0.97, 1.1], "600 K": [1.0, 1.1, 1.1, 1.3], "900 K": [1.3, 1.3, 1.3, 1.5]}, "seebeck_mass_in_electron_masses": {"300 K": [1.3, 1.4, 1.7, 2.0], "600 K": [1.8, 1.8, 1.9, 1.9], "900 K": [1.9, 1.9, 1.9, 1.8]}, "highest_power_factor_over_relaxation_time_1e10_W_per_m_K2_s": {"300 K": 11, "600 K": 28, "900 K": 38}, "doping_at_that_power_factor_per_cm3": {"300 K": 4e+20, "600 K": 5e+20, "900 K": 6e+20}, "seebeck_coefficient_at_that_power_factor_microvolt_per_K": {"300 K": -108, "600 K": -149, "900 K": -174}, "gap_of_these_bands_eV": 3.51}, "structure": {"cell": {"a": 6.138, "b": 6.291, "c": 10.621, "beta": 124.56}, "sites": [["Ba", "2a", 0, 0, 0], ["Ba", "4e", 0.259, 0.0399, 0.7477], ["Mo", "2d", 0.5, 0, 0.5], ["O", "4e", 0.2007, 0.0384, 0.2911], ["O", "4e", 0.2896, 0.6749, 0.0413], ["O", "4e", 0.3901, 0.251, 0.0583]], "relaxed_in": "r²SCAN", "starting_structure": "a calculated one from the Alexandria database"}, "ground_state": {"method": "r²SCAN", "program": "dft", "energy_above_hull_meV_per_atom": 23, "magnetic_order": "none"}, "notes_on_the_results": {"notes": ["The bands are r²SCAN's, corrected by a fit to HSE06's own levels at 36 k-points. Near the edges the fit misses a point that is left out of it by about 2 meV, on average.", "The bands have a gap of 3.51 eV, against a gap of 2.56 eV in r²SCAN with spin–orbit coupling.", "Within 0.3 eV of their bottom, the conduction bands have minima at Γ (one valley), at the zone-boundary point k = (0.5, 0.5, −0.5) (one valley, 0.06 eV higher) and at the zone-boundary point k = (0.5, 0.5, −0.5) (one valley, 0.07 eV higher). Here k is in the reciprocal axes of the conventional cell. Valleys with a barrier of under 15 meV between them count as one. Where two bands cross, the interpolation can make the crossing look like a valley.", "The sums count the calculated bands' states within 1.2 eV of the band edges, with BoltzTraP2's limit on the Fermi function's argument (fd._FD_XMAX) set to 60. For the second set, our script finds the mean squared velocity at each energy in bins of 0.005 meV, on up to eight randomly shifted k-meshes.", "BoltzTraP2 interpolated the bands from 442 k-points that symmetry leaves distinct, and misses further points near the edges by about 1 meV. The crystal's lattice planes lie up to 8.7 Å apart, so each k-point near a band edge was put on a line of 16 across the zone, at right angles to those planes. As a check, the sums were repeated with lines of half as many, and with a Fourier series that is smoother from one line to the next, each time with other random shifts. That changes the given tables of Seebeck coefficients and conductivities by 2% or less, with a coefficient's size taken as at least 86 μV/K and at most 500."]}, "run_times": {"this_property": ["r²SCAN+SOC single point with band energies, 4 runs (20 atoms, 36 k-points): from 16 s (bands at 6 k-points) to 54 s (bands at 70 k-points) on 16 vCPUs (AMD EPYC), summing to 2.6 min.", "Gaussian-process model of a hybrid's correction to the bands, 3 runs: 2 s each on 4 vCPUs (Intel Xeon), summing to 6 s.", "HSE06+SOC single point with band energies, 3 runs (20 atoms, 12 k-points, light settings): from 40 s to 97 s (both of those: bands at 9 k-points) on 32 vCPUs (AMD EPYC), summing to 3.7 min.", "r²SCAN+SOC single point with band energies, 4 runs (20 atoms, 36 k-points): from 45 s (bands at 78 k-points) to 1.7 min (bands at 77 k-points) on 16 vCPUs (Intel Xeon), summing to 5.2 min.", "BoltzTraP2, band interpolation and Boltzmann transport, 3 runs (20 atoms, 24 bands): from 18 s (226 irreducible k-points) to 24 s (442 irreducible k-points) on 4 vCPUs (Intel Xeon), summing to 66 s.", "BoltzTraP2, band interpolation and search for valleys (20 atoms, 24 bands, 138 irreducible k-points): 2 s on 4 vCPUs (Intel Xeon).", "Together these used 4.1 vCPU-hours."]}}